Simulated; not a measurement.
{"formula": "CaPtInGa", "space_group": "Cmc2_1", "property": "optical response and colour of a metal", "method": {"name": "r²SCAN", "program": "dft", "known_error": "In our tests on 21 metals, its reflectance near 633 nm missed the measured one by 4 percentage points in the median, but by 19 to 28 in copper, TiN and AuAl₂, and in an earlier test by 38 in VN."}, "notes": ["The spectrum is that of independent particles, without local fields or spin–orbit coupling. The free electrons' damping isn't calculated, but taken as 0.1 eV. The transitions between bands are smeared by 0.1 eV, and their lifetimes, which would smooth peaks and dips, are left out.", "A reflectance is a flat surface's at normal incidence, and the colour is that of its mirror reflection in daylight. They and ε are means over polarisations. The film is free-standing and has that mean ε, and the sunlight is AM1.5G. The sphere is far smaller than the wavelength, and a value for a range is a mean over photon energy.", "The lowest plasmon is taken as the first energy at which ε₁ rises through zero with an ε₂ under 2, or under 5 if that zero is sharp. The strongest peak of energy loss can lie far higher. Over 8 eV ε₁ often grazes zero, so the plasmon can be many eV wide, and another zero could have counted. Its energy hasn't been tested against measurement."], "caution": "The crystal's structure or ground state is in some doubt; see the notes after the results.", "structure": {"cell": {"a": 4.349, "b": 10.377, "c": 7.385}, "sites": [["Ca", "4a", 0, 0.0729, 0], ["Pt", "4a", 0, 0.2118, 0.4784], ["In", "4a", 0, 0.3685, 0.1815], ["Ga", "4a", 0, 0.3429, 0.7868]], "relaxed_in": "r²SCAN", "starting_structure": "a calculated one from the Open Quantum Materials Database"}, "values": {"unscreened_plasma_energy_of_free_electrons_eV": 5.04, "least_unscreened_plasma_energy_over_polarisations_eV": 4.11, "polarisation_of_plasmon_and_onset": "along c", "lowest_plasmon_eV": 12.68, "interband_onset_eV": null, "reflectance_percent": {"450 nm": 51, "550 nm": 50, "633 nm": 56, "650 nm": 56}, "permittivity_at_633_nm": {"ε1": -2.9, "ε2": 15}, "interband_ε2": {"0.5 eV": 42, "0.75 eV": 25, "1 eV": 27, "1.25 eV": 23, "1.5 eV": 21, "2 eV": 15, "3 eV": 12, "5 eV": 5.0}, "plasmonic_quality_−ε1/ε2_at_633_nm": 0.19, "colour_CIELAB": {"L*": 77, "a*": 5, "b*": 0, "C*": 5}, "sunlight_absorbed_by_an_opaque_piece_percent": 40, "daylight_through_a_10_nm_film_percent": 31, "width_of_hyperbolic_range_eV": 0.0, "absorption_of_a_small_sphere_in_water_um2_per_um3": {"400 to 700 nm": 19, "700 to 1350 nm": 6.0}, "mean_interband_ε2_from_800_to_2500_nm": 26}, "ground_state": {"method": "r²SCAN", "program": "dft", "energy_above_hull_meV_per_atom": 22, "magnetic_order": "none"}, "notes_on_the_results": {"notes": ["The free electrons' plasma energy is 5.04 eV (5.3 along a, 4.1 along b and 5.6 along c). The plasmon is given for light polarised along c, where the crystal conducts best. With the transitions between bands, the lowest plasmon lies at 12.68 eV, where that polarisation's ε₁ rises through zero and ε₂, with the free electrons' part, is 0.78.", "For light polarised along c, the ε₂ of the transitions between bands is already over 1 at 0.3 eV, the lowest energy that is looked at, so no onset is given. A clear window, in which it stays under 1 just above the plasmon, is looked for only where the plasmon lies under 5 eV.", "At 633 nm, by axis, ε is −6.5 + 11i along a, 3.0 + 19i along b and −5.1 + 17i along c. Depending on the polarisation, it reflects 59% along a, 50% along b and 57% along c, a contrast of 9 points.", "The absorption of a small sphere of it in water has no strong, clear peak between 0.5 and 5 eV, but rises to 90 μm² per μm³ by 5 eV. The sphere's plasmon needs ε₁ near −3.5 and a small ε₂.", "From 1.44 eV to 2.60 eV, ε₁ is negative for one polarisation and positive for another, and that is the widest of several such stretches. But to count as hyperbolic it has to be larger in size than ε₂ in both, and no such range is 0.05 eV wide. Within that stretch it comes nearest at 1.82 eV, where ε is −10 + 13i along a, 3.5 + 18i along b and −5.1 + 15i along c.", "The remaining notes are on the crystal's structure and ground state.", "The crystal lies 22 meV per atom above another structure of this formula, one from OQMD in space group C2/m."]}, "run_times": {"this_property": ["r²SCAN single point with independent-particle optics (8 atoms, 400 k-points, 200-point k-mesh for the optics, 124 bands, k·p interpolation between the k-points): 2.3 min on 4 vCPUs (Intel Xeon)."]}}